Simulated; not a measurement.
{"formula": "ScMgIr2Ga2", "space_group": "P-3m1", "property": "optical response and colour of a metal", "method": {"name": "r²SCAN", "program": "dft", "known_error": "In our tests on 21 metals, its reflectance near 633 nm missed the measured one by 4 percentage points in the median, but by 19 to 28 in copper, TiN and AuAl₂, and in an earlier test by 38 in VN."}, "notes": ["The spectrum is that of independent particles, without local fields or spin–orbit coupling. The free electrons' damping isn't calculated, but taken as 0.1 eV. The transitions between bands are smeared by 0.1 eV, and their lifetimes, which would smooth peaks and dips, are left out.", "A reflectance is a flat surface's at normal incidence, and the colour is that of its mirror reflection in daylight. They and ε are means over polarisations. The film is free-standing and has that mean ε, and the sunlight is AM1.5G. The sphere is far smaller than the wavelength, and a value for a range is a mean over photon energy. The dip is the lowest clear local minimum from 390 to 750 nm, and its place is only rough.", "The lowest plasmon is taken as the first energy at which ε₁ rises through zero with an ε₂ under 2, or under 5 if that zero is sharp. The strongest peak of energy loss can lie far higher. Over 8 eV ε₁ often grazes zero, so the plasmon can be many eV wide, and another zero could have counted. Its energy hasn't been tested against measurement."], "structure": {"cell": {"a": 4.341, "c": 5.797}, "sites": [["Sc", "1a", 0, 0, 0], ["Mg", "1b", 0, 0, 0.5], ["Ir", "2d", "1/3", "2/3", 0.299], ["Ga", "2d", "1/3", "2/3", 0.7613]], "relaxed_in": "r²SCAN", "starting_structure": "a calculated one from the Alexandria database"}, "values": {"unscreened_plasma_energy_of_free_electrons_eV": 4.48, "least_unscreened_plasma_energy_over_polarisations_eV": 3.39, "polarisation_of_plasmon_and_onset": "across c", "lowest_plasmon_eV": 18.19, "interband_onset_eV": null, "reflectance_percent": {"450 nm": 48, "550 nm": 57, "633 nm": 58, "650 nm": 58}, "permittivity_at_633_nm": {"ε1": -4.1, "ε2": 24}, "dip_in_reflectance": {"wavelength_nm": 460, "reflectance_percent": 48}, "interband_ε2": {"0.5 eV": 20, "0.75 eV": 31, "1 eV": 30, "1.25 eV": 34, "1.5 eV": 35, "2 eV": 23, "3 eV": 15, "5 eV": 8.7}, "plasmonic_quality_−ε1/ε2_at_633_nm": 0.17, "colour_CIELAB": {"L*": 79, "a*": 0, "b*": 7, "C*": 7}, "sunlight_absorbed_by_an_opaque_piece_percent": 42, "daylight_through_a_10_nm_film_percent": 24, "width_of_hyperbolic_range_eV": 0.0, "absorption_of_a_small_sphere_in_water_um2_per_um3": {"400 to 700 nm": 15, "700 to 1350 nm": 4.6}, "mean_interband_ε2_from_800_to_2500_nm": 31}, "ground_state": {"method": "r²SCAN", "program": "dft", "energy_above_hull_meV_per_atom": 65, "magnetic_order": "none"}, "notes_on_the_results": {"notes": ["The free electrons' plasma energy is 4.48 eV (4.9 across c and 3.4 along c). The plasmon is given for light polarised across c, where the crystal conducts best. That polarisation's ε₁ first rises through zero at 1.06 eV, but with an ε₂ of 27 that is too damped to count as a plasmon. The lowest zero that is sharp, or has little loss, is the plasmon at 18.19 eV.", "Up to 8 eV, the mean ε₂ of the transitions between bands has a local peak of 37 at 1.4 eV. For light polarised across c, the ε₂ of the transitions between bands is already over 1 at 0.3 eV, the lowest energy that is looked at, so no onset is given. A clear window, in which it stays under 1 just above the plasmon, is looked for only where the plasmon lies under 5 eV.", "At 633 nm, by axis, ε is 0.97 + 19i across c and −14 + 34i along c. Depending on the polarisation, it reflects 52% across c and 70% along c, a contrast of 18 points.", "The absorption of a small sphere of it in water has no strong, clear peak between 0.5 and 5 eV, but rises to 63 μm² per μm³ by 5 eV. The sphere's plasmon needs ε₁ near −3.5 and a small ε₂.", "From 2.43 eV to 3.56 eV, ε₁ is negative for one polarisation and positive for another, and that is the widest of several such stretches. But to count as hyperbolic it has to be larger in size than ε₂ in both, and no such range is 0.05 eV wide. Within that stretch it comes nearest at 2.80 eV, where ε is 4.3 + 14i across c and −5.9 + 15i along c."]}, "run_times": {"this_property": ["r²SCAN single point with independent-particle optics (6 atoms, 800 k-points, 86 bands, k·p interpolation between the k-points): 47 s on 4 vCPUs (AMD EPYC)."]}}